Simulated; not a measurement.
{"material": "amorphous Ge₁₉Se₅₅Te₂₆", "family": "infrared chalcogenide glasses", "design": {"base": "Se", "second": "Ge", "second_percent": 19, "third": "Te", "third_percent": 26, "fourth": null, "fourth_percent": 0}, "nominal_atomic_percent": {"Ge": 19.0, "Se": 55.0, "Te": 26.0}, "method": "One cell of this glass, which learned potentials quenched from the melt and DFT then relaxed. One cell's values scatter about the glass's. The melts were cooled under a load, which was chosen to bring six trial glasses near their measured densities. So fast a quench leaves more disorder than a real glass has, and the composition may really crystallise or unmix. VASP then calculated the cells in r²SCAN+rVV10 at one k-point, without spin. A cell counts as relaxed if no force is over 0.15 eV/Å. A learned potential proposes how the ions follow a strain or a field, and directions in which it slides are pinned. That can leave one cell's modulus a fifth too high. The moduli are Voigt's averages, an upper bound. Neighbours are counted within 0.4 Å of the sum of their covalent radii but not across four-membered rings, and their means are over the atoms. The mean bond length averages each kind of bond's median. The formation energy is from the elements' crystals and molecules, whose runs had their own cutoff and k-meshes, with no correction. The electrons' responses are plain r²SCAN's. The spectrum is of independent electrons on a finer mesh, with the empty bands raised by HSE06's shift. Tauc's line is fitted where α is 100,000 to 400,000 per cm. The index is at 1550 nm, from that spectrum alone. The index leaves out the defects' absorption, below the Tauc gap or under 0.25 eV in r²SCAN. A nearly gapless cell's index can be a fifth from the others'.", "check_against_measurements": {"summary": "Against measurements on chalcogenide films and glasses, this method's mean error, and its root-mean-square error in a change, were: density 3% low and 4% (32 cases, and 1 with no value); Young's modulus 14% low and 20% (32 cases); index 7% high and 11% (18 cases); dielectric constant κ 4% high and 24% (8 cases, and 2 with no value); Tauc gap 22% low and 29% (27 cases). Over amorphous materials of all sorts, they were 1% high and 2% for 50 bond lengths, and 1% high and 13% for 53 coordination numbers. Between like materials the Tauc gap did no better than predicting no change. There were too few cases to judge dielectric constant κ. No formation energy or thermal conductivity was compared.", "properties": {"density": {"bar": "met", "least_change_taken_as_resolved": "10%"}, "Young's modulus": {"bar": "missed, with an error in a change of 20%, against a bar of 13% and 44% for predicting no change", "least_change_taken_as_resolved": "22%"}, "refractive index": {"bar": "missed, with an error in a change of 11%, against a bar of 3.5% and 22% for predicting no change", "least_change_taken_as_resolved": "13%"}, "mean bond length": {"bar": "missed, with an error in a change of 2.7% among films, against a bar of 2% and 22% for predicting no change", "least_change_taken_as_resolved": "4%"}, "mean coordination number": {"bar": "missed, with an error in a change of 13% (15% among films), against a bar of 10% and 69% for predicting no change", "least_change_taken_as_resolved": "17%"}}, "failed": {"Tauc gap, between like materials": "an error in a change of 29%, against a bar of 9% and 24% for predicting no change"}}, "atoms_in_the_cell": {"Ge": 19, "Se": 55, "Te": 26}, "density_g_per_cm3": 4.736, "youngs_modulus_gpa": 16.682, "mean_coordination": 2.4, "mean_bond_length_angstrom": 2.468, "formation_energy_ev_per_atom": -0.073, "bulk_modulus_gpa": 13.225, "shear_modulus_gpa": 6.467, "failures": [], "structure_from_the_learned_potential": {"cubic_cell_side_angstrom": 14.712, "positions_angstrom": {"Ge": [[0.257, 2.925, 0.9], [4.484, 0.247, 11.237], [11.894, 10.714, 6.248], [7.097, 9.374, 12.834], [14.049, 8.68, 7.919], [12.647, 3.185, 12.276], [11.37, 11.608, 3.357], [6.3, 9.243, 5.959], [9.786, 4.57, 10.754], [0.207, 8.447, 14.486], [4.324, 9.72, 3.806], [12.895, 8.902, 11.441], [13.739, 11.686, 13.683], [2.694, 3.863, 2.519], [7.188, 2.377, 10.699], [3.453, 9.19, 12.342], [4.67, 11.045, 0.502], [5.41, 9.497, 9.444], [6.89, 5.611, 9.045]], "Se": [[0.174, 10.584, 0.726], [9.333, 12.685, 8.489], [13.415, 11.121, 4.464], [0.862, 7.828, 6.328], [6.562, 10.502, 3.957], [6.652, 4.404, 7.056], [0.471, 7.054, 1.666], [5.329, 7.807, 12.873], [0.163, 13.768, 13.562], [0.377, 4.154, 2.956], [2.9, 11.241, 4.941], [5.71, 10.898, 7.542], [10.623, 9.268, 10.977], [10.835, 2.812, 13.845], [11.132, 13.936, 2.851], [14.258, 10.835, 11.542], [2.448, 12.663, 3.122], [3.68, 5.669, 1.33], [6.141, 4.47, 11.005], [12.839, 7.796, 13.538], [11.41, 12.011, 14.253], [12.915, 7.244, 2.308], [3.429, 11.364, 13.242], [4.443, 7.898, 5.296], [5.145, 7.224, 8.871], [9.86, 11.142, 5.165], [2.468, 1.981, 1.068], [13.145, 1.408, 1.195], [8.997, 6.515, 9.655], [9.32, 7.505, 3.031], [5.893, 0.89, 9.426], [0.446, 0.037, 7.137], [14.198, 7.518, 9.961], [2.492, 4.916, 9.953], [11.822, 8.491, 7.098], [9.08, 4.256, 13.068], [5.891, 14.108, 12.949], [7.05, 10.566, 10.786], [3.954, 3.428, 4.449], [14.69, 10.988, 7.932], [5.385, 4.401, 0.294], [3.112, 9.681, 10.051], [1.798, 7.609, 12.945], [12.097, 4.993, 10.841], [8.203, 8.035, 6.666], [9.288, 2.566, 9.62], [7.323, 4.854, 1.514], [12.829, 1.363, 10.703], [3.066, 1.891, 12.192], [3.291, 13.218, 10.146], [12.283, 2.766, 7.437], [7.0, 10.782, 0.074], [10.706, 4.383, 6.788], [3.657, 9.203, 1.617], [12.531, 11.955, 8.178]], "Te": [[11.849, 5.302, 0.956], [7.288, 1.572, 13.204], [11.894, 5.77, 4.978], [0.404, 5.31, 6.517], [11.166, 3.776, 3.183], [2.89, 4.601, 7.484], [8.645, 13.541, 2.26], [9.137, 13.712, 10.844], [11.918, 0.949, 5.625], [0.896, 14.095, 10.318], [9.415, 8.213, 13.205], [8.966, 14.68, 6.933], [14.555, 0.944, 4.743], [1.76, 2.333, 10.058], [4.569, 13.288, 1.831], [10.76, 10.222, 1.226], [3.074, 0.097, 6.996], [0.175, 4.085, 13.286], [3.228, 0.887, 4.389], [6.392, 14.636, 5.674], [11.708, 14.002, 11.698], [7.925, 1.407, 2.027], [7.915, 6.077, 5.104], [7.585, 7.455, 1.216], [14.545, 14.017, 1.432], [7.631, 2.183, 4.74]]}}, "structure_relaxed_by_dft": {"cubic_cell_side_angstrom": 14.69, "positions_angstrom": {"Ge": [[0.233, 2.772, 0.868], [4.268, 0.255, 11.049], [11.965, 10.776, 6.269], [7.076, 9.372, 12.746], [14.184, 8.712, 7.988], [12.453, 3.158, 12.374], [11.327, 11.806, 3.443], [6.238, 9.201, 5.908], [9.604, 4.534, 10.853], [0.216, 8.423, 14.522], [4.311, 9.679, 3.701], [12.814, 8.888, 11.508], [13.741, 11.729, 13.718], [2.686, 3.849, 2.456], [7.032, 2.345, 10.693], [3.398, 9.152, 12.338], [4.638, 11.086, 0.397], [5.283, 9.396, 9.394], [6.753, 5.573, 9.084]], "Se": [[0.151, 10.574, 0.776], [9.288, 12.547, 8.633], [13.424, 11.549, 4.549], [1.447, 8.136, 6.745], [6.513, 10.556, 3.953], [6.575, 4.329, 7.111], [0.469, 7.099, 1.794], [5.308, 7.806, 12.878], [0.314, 13.757, 13.54], [0.326, 4.023, 2.948], [2.85, 11.154, 4.86], [5.467, 10.803, 7.492], [10.551, 9.284, 11.046], [10.65, 2.756, 13.951], [10.938, 14.086, 2.91], [14.209, 10.814, 11.586], [2.533, 12.7, 3.098], [3.504, 5.749, 1.29], [5.969, 4.429, 11.036], [12.813, 7.766, 13.602], [11.418, 12.113, 14.323], [12.868, 7.237, 2.413], [3.346, 11.363, 13.136], [4.531, 7.753, 5.062], [4.956, 7.122, 8.919], [9.875, 11.063, 5.207], [2.507, 2.008, 0.944], [13.134, 1.232, 1.185], [8.842, 6.496, 9.738], [9.35, 7.355, 3.155], [5.713, 0.985, 9.297], [0.988, 14.272, 6.647], [14.084, 7.491, 10.011], [2.108, 4.829, 9.65], [12.135, 8.452, 6.819], [8.898, 4.197, 13.167], [5.688, 13.96, 12.694], [7.037, 10.426, 10.623], [4.23, 3.47, 4.207], [14.684, 11.052, 8.066], [5.291, 4.57, 0.285], [3.012, 9.653, 10.054], [1.794, 7.535, 12.981], [11.92, 4.983, 10.955], [8.115, 8.036, 6.746], [9.166, 2.538, 9.658], [7.165, 4.975, 1.593], [12.614, 1.31, 10.816], [2.892, 1.923, 12.034], [2.969, 13.301, 9.867], [12.16, 2.632, 7.589], [6.961, 10.889, 14.601], [10.609, 4.24, 6.804], [3.65, 9.225, 1.496], [12.464, 11.861, 8.339]], "Te": [[11.783, 5.363, 1.009], [7.034, 1.438, 13.152], [11.92, 5.518, 4.997], [1.036, 5.794, 5.873], [11.248, 3.612, 3.13], [2.897, 4.359, 7.347], [8.578, 13.539, 2.0], [8.941, 13.567, 10.982], [12.476, 1.182, 5.509], [0.595, 14.066, 10.435], [9.353, 8.256, 13.307], [9.29, 14.618, 7.176], [0.456, 1.525, 4.971], [1.474, 2.169, 9.94], [4.709, 13.239, 1.817], [10.73, 10.358, 1.358], [3.53, 0.008, 6.757], [0.053, 4.03, 13.306], [3.801, 0.9, 4.154], [6.84, 14.59, 5.764], [11.538, 13.877, 11.733], [7.818, 1.45, 1.996], [7.946, 6.032, 5.21], [7.585, 7.559, 1.369], [14.667, 13.929, 1.487], [7.991, 2.164, 4.706]]}}, "run_times": ["melt and quench on a learned NEP in LAMMPS, and an anneal on PET-MAD-S 1.6, 6 runs (100 atoms): 898 to 1,143 s each on 4 vCPUs (AMD EPYC).", "r²SCAN+rVV10 relaxation in VASP, 6 runs (100 atoms): 620 to 1,621 s each on 16 vCPUs (AMD EPYC, Intel Xeon).", "r²SCAN response to a field in VASP, 2 runs (100 atoms): 2,414 to 3,370 s each on 16 vCPUs (AMD EPYC, Intel Xeon).", "r²SCAN+rVV10 force constants in VASP, 2 runs (100 atoms): 547 to 558 s each on 16 vCPUs (AMD EPYC, Intel Xeon).", "r²SCAN+rVV10 elastic constants in VASP, 5 runs (100 atoms): 773 to 1,273 s each on 16 vCPUs (AMD EPYC, Intel Xeon).", "HSE06 levels in VASP, 4 runs (100 atoms): 212 to 335 s each on 16 vCPUs (AMD EPYC, Intel Xeon).", "r²SCAN optical spectrum in VASP, 4 runs (100 atoms): 642 to 953 s each on 16 vCPUs (AMD EPYC).", "r²SCAN+rVV10 elastic constants in VASP, with no result: 1,542 s on 16 vCPUs (AMD EPYC).", "r²SCAN response to a field in VASP, with no result, 2 runs: 151 to 3,711 s each on 16 vCPUs (AMD EPYC, Intel Xeon)."]}